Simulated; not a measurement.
{"formula": "AgCuCdGeSe4", "space_group": "I-4", "property": "point defect", "of": {"defect": "Cd vacancy"}, "method": {"name": "HSE06 supercell at one k-point, with the atoms held where r²SCAN+rVV10 left them after a search in PBEsol, and corrected for its size", "program": "VASP 6.6.1, with our DFT code for the band gap and the permittivities, our DFT code for the step to the valence-band top, and pydefect 0.10.1 for the correction", "known_error": "This sort of defect wasn't checked systematically, but donors' levels deeper than 0.1 eV were 0.3 eV from measured ones on average, and anion vacancies' 0.5 eV. Any check of this hybrid's levels against measurement, here or in the notes, used r²SCAN's step from the supercell's highest filled level to the valence-band top. None was repeated with the hybrid's own step, which is used here. That step is calculated in our DFT code, and is taken to be the same in VASP."}, "notes": ["At a charge of 0 or above, the vacancy's holes can bond the anions around it in many ways. So further starting structures brought those anions together, or moved one towards the empty site. The most promising new structures, if any, were also relaxed in r²SCAN+rVV10, and count where it finds them clearly lower. A still lower one isn't ruled out.", "The remaining notes are on the crystal's structure and ground state.", "r²SCAN+rVV10 puts Cu's and Ag's filled d levels too high, so such a compound's gap is typically 0.6 to 1.1 eV too narrow, and can close."], "caution": "Some of these results are doubtful; see the notes after them.", "structure": {"cell": {"a": 5.863, "c": 11.303}, "sites": [["Ag", "2a", 0, 0, 0], ["Cu", "2b", 0, 0, 0.5], ["Cd", "2c", 0, 0.5, 0.25], ["Ge", "2d", 0, 0.5, 0.75], ["Se", "8g", 0.2134, 0.2544, 0.6222]], "relaxed_in": "r²SCAN+rVV10", "starting_structure": "a calculated one from the Open Quantum Materials Database"}, "values": {"host_band_gap_eV": 0.81, "stable_charges": [0, -1, -2], "further_charges_may_be_stable": true, "transition_levels": [{"charges": "0/-1", "above_valence_band_eV": null, "below_conduction_band_eV": null}, {"charges": "-1/-2", "above_valence_band_eV": null, "below_conduction_band_eV": null}]}, "ground_state": {"method": "r²SCAN+rVV10", "program": "our DFT code", "energy_above_hull_meV_per_atom": 13, "magnetic_order": "none"}, "notes_on_the_results": {"notes": ["Charges from +2 to −2 were calculated, in a supercell of 48 atoms whose images lie 10.9 Å apart. There, at one mean-value k-point, away from Γ, VASP relaxed ten defect structures with PBEsol, and then, with r²SCAN+rVV10, the best at each charge that the defect held. A relaxation stops, often at its first step in the second functional, once it is predicted to gain under 4 meV more in the first or 8 meV in the second, and that gain is counted. One that runs out of steps may have up to 50 meV left. The size correction (after Kumagai and Oba) uses a static permittivity of 11.8 to 12.9 by axis, from our DFT code's perturbation theory with r²SCAN. That functional gives this crystal a direct gap of only 0.16 eV, so the permittivity is a rough one, from a coarse k-mesh that avoids the points of high symmetry.", "VASP then ran HSE06 on two of the defect's structures and on the perfect cell, with the atoms held. Those are the states that were stable in r²SCAN or might become so, and the hybrid hasn't tested any other charge. The valence-band top is the perfect cell's highest level, moved by HSE06's own step from its k-point to the true top, and the gap of 0.8 eV is HSE06's by our DFT code. The step from the perfect cell's highest filled level to the valence-band top is 0.14 eV, by two HSE06 runs in our DFT code on r²SCAN+rVV10's structures: the perfect supercell at its one k-point, and the crystal's own cell on a k-mesh. Having only one k-point shifts that level, usually downwards through the exact exchange, and counting the step from it cancels that error.", "A carrier is widely spread in the hybrid. In so small a cell its exchange with itself and the size correction then make its level too deep, so that isn't settled. In our tests such acceptors came out 0.15 to 0.35 eV deeper than measured.", "As the Fermi level rises through the gap, the defect's charge goes from 0 to −1, then −2. (0/−1) isn't settled: at a charge of 0, a further hole may well be held like the one before it, but this method can't show by how much. (−1/−2) isn't settled, and came out 0.43 eV above the valence-band top and 0.39 eV below the conduction-band bottom. It isn't known whether the defect can turn positive.", "Counting from the valence-band top, the study from r²SCAN+rVV10's energies, in the same gap, has (0/−1) shallow, about 0.051 eV from the valence-band top by a hydrogen-like model; (−1/−2) shallow, about 0.2 eV from the valence-band top by a hydrogen-like model.", "At a charge of −2, its 4 nearest Se (at first 2.67 Å away) move about 0.2 Å inwards. At a charge of −1, with one unpaired electron, its 4 nearest Se (at first 2.67 Å away) move about 0.2 Å inwards.", "At a charge of −1 a carrier has a wide orbital, which in so small a cell gains up to 0.11 eV too much by exchange with itself, so it may be bound that much less.", "The study in r²SCAN has these doubts, which the hybrid hasn't tested. With the Fermi level at the conduction-band bottom, Ag on Cd's site and a distant vacancy of Ag together cost 0.6 eV less, so there this vacancy may turn into such a pair.", "Separate calculations, on this crystal or similar ones, suggest that, at a charge of 0, −1 or −2, the vacancy may have a lower structure than this search found, in which an atom of another element has left its own site for the empty one. So a level may be off by some tenths of an eV. The values and notes are for the structures that were found, which may persist behind a barrier that wasn't calculated."]}, "run_times": {"this_property": ["Our DFT code, r²SCAN single point, 2 runs (8 atoms): 11 s (4×4×4 k-mesh) and 22 s (200 k-points) on 4 vCPUs (AMD EPYC).", "Our DFT code, r²SCAN single point with band energies, 3 runs (8 atoms): from 16 s (128 k-points, bands at 3 k-points) to 35 s (128 k-points, bands at 97 k-points) on 4 vCPUs (AMD EPYC), summing to 67 s.", "Our DFT code, HSE06 single point with band energies, 2 runs (8 atoms, 75 k-points): 71 s (bands at 3 k-points) and 2.5 min (bands at 1 k-point) on 16 vCPUs.", "Our DFT code, HSE06 single point (8 atoms, 75 k-points): 42 s on 16 vCPUs (AMD EPYC).", "Our DFT code, r²SCAN DFPT permittivity and Born charges with their ground state (8 atoms, 4×4×4 k-mesh): 3.6 min on 16 vCPUs (AMD EPYC).", "Our DFT code, r²SCAN DFPT Γ-point phonons with their ground state (8 atoms, 4×4×4 k-mesh): 11 min on 16 vCPUs (AMD EPYC).", "pydefect, finite-size charge corrections, 8 runs: 2 to 3 s each on 4 vCPUs (AMD EPYC), summing to 19 s.", "Our DFT code, HSE06 single point of the perfect supercell for the step to the valence-band top (48 atoms, 1 k-point): 33 s on 16 vCPUs (Intel Xeon).", "Our DFT code, HSE06 single point with band edges for the step to the valence-band top (8 atoms, 125 k-points): 32 s on 16 vCPUs (Intel Xeon).", "Its runs, timed or not, include those on the perfect crystal, and the semilocal search for the defect's structures."]}}